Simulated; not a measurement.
{"formula": "BeSeO3·H2O", "space_group": "P2_12_12_1", "property": "point defect", "of": {"defect": "interstitial H"}, "method": {"name": "r²SCAN supercell at one k-point, searched from several starting structures in PBEsol, corrected for its size, and set against HSE06's band edges", "program": "VASP 6.6.1, with our DFT code for the band edges and the permittivity, and pydefect 0.10.1 for the correction"}, "notes": ["Charges from +1 to −3 were calculated, in a supercell of 128 atoms whose images lie 11.2 Å apart. There, at one mean-value k-point, away from Γ, VASP relaxed 17 defect structures with PBEsol, and then, with r²SCAN, the best at each charge that the defect held. A relaxation stops, often at its first step in the second functional, once it is predicted to gain under 4 meV more in the first or 8 meV in the second, and that gain is counted. One that runs out of steps may have up to 50 meV left. The size correction (after Kumagai and Oba) uses a static permittivity of 4.4 to 6.1 by axis.", "Only its likeliest places were calculated, so a lower one may have been missed. Only the nearest neighbours are listed, so longer bonds may be left out.", "The remaining notes are on the crystal's structure and ground state.", "The gap in r²SCAN is typically 20 to 30% too narrow, by our tests."], "caution": "Some of these results are doubtful; see the notes after them.", "values": {"stable_charges": null, "transition_levels": null, "formation_energy_with_fermi_level_at_valence_band_top_eV": null, "formation_energy_with_fermi_level_in_mid_gap_eV": null}, "structure": {"cell": {"a": 5.593, "b": 7.524, "c": 7.819}, "sites": [["Be", "4a", 0.114, 0.2383, 0.2323], ["H", "4a", 0.1325, 0.5918, 0.5588], ["H", "4a", 0.2269, 0.5381, 0.1845], ["Se", "4a", 0.2077, 0.0842, 0.5764], ["O", "4a", 0.091, 0.0874, 0.0836], ["O", "4a", 0.1614, 0.767, 0.2117], ["O", "4a", 0.21, 0.8302, 0.8841], ["O", "4a", 0.2336, 0.4152, 0.142]], "relaxed_in": "r²SCAN", "starting_structure": "a calculated one from the Materials Project"}, "ground_state": {"method": "r²SCAN", "program": "our DFT code", "energy_above_hull_meV_per_atom": 0, "magnetic_order": "none"}, "notes_on_the_results": {"notes": ["The band edges are HSE06's, by our DFT code, 6.6 eV apart. Aligned by the mean electrostatic potential, HSE06's valence-band top lies 0.70 eV below r²SCAN's, and its conduction-band bottom 0.45 eV above r²SCAN's, whose gap is 5.43 eV with the supercell's settings. Unless it is said below, a deep level stays put while those edges move, so its depth changes by that edge's shift.", "The defect's levels aren't settled, since at a charge of −3 the whole cell rearranged. Started from the same rearrangement, the perfect supercell gains nothing that matters in PBEsol, so the rearrangement is the defect's own, and reaches too far for this cell.", "The study goes on without counting those runs of the defect, so none of the numbers below is settled. That leaves no calculated state at a charge of −3, though one there may be stable. It may lie far lower, so any formation energy below may be far too high, and any charge beyond those that were calculated is a guess. As the Fermi level rises through the gap, the defect's charge goes from +1 to 0, then −1, then −2. (+1/0) lies 3.32 eV above the valence-band top and 3.26 eV below the conduction-band bottom. (0/−1) lies 3.93 eV above the valence-band top and 2.65 eV below the conduction-band bottom. (−1/−2) lies 6.52 eV above the valence-band top and 0.05 eV below the conduction-band bottom. A missing state could only deepen the donor level.", "At a charge of +1, it has 1 O at 1.01 Å. At a charge of 0, with one unpaired electron and 59% of the atoms' spin on one Se, it has 1 O at 0.97 Å, and one O atom has moved 0.7 Å towards it. At a charge of −1, it has 1 O at 0.98 Å, and one O atom has moved 1.4 Å towards it. At a charge of −2, with one unpaired electron and 85% of the atoms' spin on one Se and two O, it has 1 Se at 1.49 Å, and 2 O atoms have moved 0.7 Å off their sites.", "Formation energy, not settled: 1.65 eV with the Fermi level in mid-gap (−1.64 eV at the valence-band top and −1.03 eV at the conduction-band bottom), under the conditions of growth that favour the defect most, with a chemical potential, counted from the element at 0 K, of −0.95 eV for H, in equilibrium with elemental Se, solid H₂O from the Materials Project and solid Be(OH)₂ from the Materials Project. Under the conditions that favour it least, it costs 0.21 eV more. Where the energy is below zero, the defect would form until it had moved the Fermi level. From H₂ gas at 1000 K and 1 bar, whatever else that would form, H⁺ costs −1.89 eV with the Fermi level at the valence-band top.", "At a charge of 0 the defect can capture a hole from the valence-band top, which frees 3.32 eV. Its luminescence isn't settled, since its levels aren't, so these numbers are only for information. The atoms then move, by 4.7 amu^½ Å in mass-weighted distance, and give 1.94 eV to phonons, so the emission peaks at 1.37 eV. Of that relaxation, 0.28 eV is the correction for the cell's size, mostly for the ions' polarisation beyond it. The motion and its forces are only those within the cell. By the forces that set off that motion, the phonons' mean energy is 77 meV, and so the Huang–Rhys factor is 25. That makes the band 0.91 eV wide at half its height in the cold, and 0.96 eV at 300 K. The two states' parabolas cross 0.24 eV up, which is the classical barrier to capture without light. Any error in HSE06's gap passes into these energies.", "That near the conduction-band bottom, and at so high a charge, (−1/−2) may not lie in the gap at all, given the error of the correction for the cell's size. In r²SCAN the lowest state at a charge of −1 came from the proton's own structure, and lies 0.65 eV below the best from the other starting structures. From +1 to that state the H stays bonded to O, and one Se–O bond lengthens from 1.91 to 2.89 Å.", "These further numbers aren't settled. A state at a charge of −3 isn't counted, since the whole cell rearranged. If it is counted, then by r²SCAN's own states, at +1, 0, −1, −2 and −3, (−1/−3) lies 0.99 eV below the conduction-band bottom."], "on_the_method": {"known_error": "This sort of defect wasn't checked systematically, but donors' levels deeper than 0.1 eV were 0.4 eV from measured ones on average, and anion vacancies' 0.6 eV; formation energies were 0.5 eV off for Schottky and Frenkel pairs, nearly all in halides, and a like calculation of neutral oxygen vacancies was 0.8 eV off."}}, "run_times": {"this_property": ["Our DFT code, r²SCAN single point (32 atoms, 36 k-points): 30 s on 4 vCPUs (Intel Xeon).", "Our DFT code, HSE06 single point with band energies (32 atoms, 16 k-points, bands at 1 k-point): 62 s on 16 vCPUs (AMD EPYC).", "Our DFT code, r²SCAN single point with band energies (32 atoms, 54 k-points, bands at 4 k-points): 25 s on 4 vCPUs (AMD EPYC).", "Our DFT code, r²SCAN DFPT Γ-point phonons, permittivity and Born charges with their ground state (32 atoms, 36 k-points, further k-points of its own for the field's response): 80 s on 16 vCPUs (AMD EPYC).", "pydefect, finite-size charge corrections, 23 runs: 2 to 3 s each on 4 vCPUs (AMD EPYC), summing to 62 s.", "Its runs, timed or not, include those on the perfect crystal, and any on an element, but not those behind its hull of competing phases."]}}